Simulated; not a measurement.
{"material": "amorphous Ti₈₆Nb₁₄ oxide", "family": "optical oxide films and glasses", "design": {"base": "Ti", "second": "Nb", "second_percent": 14, "third": null, "third_percent": 0, "fourth": null, "fourth_percent": 0}, "nominal_atomic_percent": {"Nb": 4.56, "O": 67.43, "Ti": 28.01}, "method": "One cell of this glass, which learned potentials quenched from the melt and DFT then relaxed. One cell's values scatter about the glass's. Springs kept the hot anions from pairing. So fast a quench leaves more disorder than a real glass has, and the composition may really crystallise or unmix. VASP then calculated the cells in r²SCAN+rVV10 at one k-point, without spin. A cell counts as relaxed if no force is over 0.15 eV/Å. A learned potential proposes how the ions follow a strain or a field, and directions in which it slides are pinned. That can leave one cell's modulus a fifth too high. The moduli are Voigt's averages, an upper bound. Neighbours are counted within 1.32 times the cation's usual distance to its three nearest anions, and their means are over the cations. The mean bond length averages each kind of bond's median. The formation energy is from the elements' crystals and molecules, whose runs had their own cutoff and k-meshes, with no correction. The electrons' responses are plain r²SCAN's. The spectrum is of independent electrons on a finer mesh, with the empty bands raised by HSE06's shift. Tauc's line is fitted where α is 30,000 to 200,000 per cm, and no gap is given where it ends well below the cells' lowest transitions. The index is at 633 nm, from ε∞ in a finite field, with that spectrum's dispersion.", "check_against_measurements": {"summary": "Against measurements on dense films and bulk glasses of oxides and oxynitrides, this method's mean error, and its root-mean-square error in a change, were: density 1% low and 5% (45 cases); Young's modulus 18% low and 21% (29 cases); index 1% high and 3% (34 cases); dielectric constant κ 3% low and 37% (76 cases); Tauc gap 13% low and 23% (31 cases, and 1 with no value). Over amorphous materials of all sorts, they were 1% high and 2% for 50 bond lengths, and 1% high and 13% for 53 coordination numbers. No formation energy or thermal conductivity was compared.", "properties": {"density": {"bar": "met", "least_change_taken_as_resolved": "12%"}, "Young's modulus": {"bar": "missed, with an error in a change of 21% (23% among films), against a bar of 11% and 64% for predicting no change", "least_change_taken_as_resolved": "26%"}, "refractive index": {"bar": "missed, with an error in a change of 4.1% among films, against a bar of 3.5% and 19% for predicting no change", "least_change_taken_as_resolved": "7%"}, "dielectric constant κ": {"bar": "missed, with an error in a change of 37% (45% among films), against a bar of 15% and 90% for predicting no change", "least_change_taken_as_resolved": "57%"}, "Tauc gap": {"bar": "missed, with an error in a change of 23%, against a bar of 9% and 39% for predicting no change", "least_change_taken_as_resolved": "26%"}, "mean bond length": {"bar": "missed, with an error in a change of 2.7% among films, against a bar of 2% and 22% for predicting no change", "least_change_taken_as_resolved": "4%"}, "mean coordination number": {"bar": "missed, with an error in a change of 13% (15% among films), against a bar of 10% and 69% for predicting no change", "least_change_taken_as_resolved": "17%"}}}, "atoms_in_the_cell": {"Nb": 4, "O": 66, "Ti": 28}, "density_g_per_cm3": 4.082, "youngs_modulus_gpa": 121.362, "mean_coordination": 5.688, "mean_bond_length_angstrom": 1.951, "formation_energy_ev_per_atom": -3.218, "bulk_modulus_gpa": 89.781, "shear_modulus_gpa": 47.604, "failures": [], "structure_from_the_learned_potential": {"cubic_cell_side_angstrom": 10.401, "positions_angstrom": {"Nb": [[6.126, 4.23, 7.066], [1.384, 6.253, 0.405], [7.11, 9.05, 6.459], [10.185, 3.515, 2.39]], "O": [[8.544, 2.812, 3.289], [3.388, 6.72, 7.541], [6.158, 10.382, 7.568], [7.174, 0.247, 5.293], [2.387, 2.862, 9.073], [7.857, 4.847, 6.928], [0.832, 7.873, 6.064], [6.435, 3.122, 8.54], [0.595, 4.398, 0.833], [2.017, 9.611, 4.461], [4.383, 9.004, 9.104], [2.952, 0.186, 7.237], [10.27, 3.605, 8.346], [9.299, 9.82, 0.276], [9.813, 6.494, 7.877], [7.374, 7.742, 10.24], [9.976, 6.826, 0.49], [8.679, 1.444, 8.081], [7.361, 5.519, 3.909], [9.467, 5.968, 5.265], [5.072, 5.673, 5.854], [7.386, 0.073, 2.419], [8.378, 8.994, 7.815], [6.452, 5.473, 1.267], [0.044, 10.39, 6.465], [6.753, 7.721, 4.814], [1.819, 5.586, 9.27], [8.103, 4.975, 9.811], [6.782, 2.956, 1.007], [9.562, 0.249, 3.924], [7.116, 0.746, 10.194], [0.694, 8.839, 8.838], [4.732, 7.119, 2.975], [3.947, 3.927, 7.292], [5.151, 4.498, 3.187], [0.468, 1.13, 9.283], [6.174, 2.117, 3.262], [4.366, 1.719, 5.999], [4.419, 4.14, 0.363], [2.744, 0.065, 0.187], [9.596, 2.388, 0.64], [4.471, 1.552, 9.119], [4.439, 9.123, 5.096], [1.996, 8.135, 0.522], [8.747, 4.846, 2.035], [5.635, 9.653, 0.783], [4.403, 7.017, 0.208], [10.39, 7.704, 3.636], [3.479, 9.369, 2.356], [3.099, 3.849, 4.783], [8.068, 7.758, 2.273], [6.085, 3.288, 5.472], [2.734, 6.706, 4.682], [5.968, 7.805, 7.319], [8.865, 8.528, 5.451], [0.93, 10.329, 1.858], [0.611, 4.741, 3.631], [0.821, 2.284, 3.519], [5.678, 5.524, 8.704], [3.429, 1.334, 3.826], [9.876, 3.005, 5.887], [1.271, 5.038, 6.194], [2.669, 5.737, 1.811], [2.048, 2.379, 1.176], [1.731, 2.23, 6.491], [4.387, 1.491, 1.451]], "Ti": [[4.433, 5.648, 1.599], [0.831, 6.499, 4.755], [5.741, 6.22, 4.279], [7.928, 1.034, 3.9], [7.054, 3.995, 2.64], [6.456, 4.31, 9.996], [8.26, 6.281, 0.695], [2.463, 0.722, 2.161], [3.186, 5.327, 6.388], [1.233, 3.32, 4.991], [3.295, 1.994, 7.562], [1.016, 9.763, 0.014], [3.555, 2.557, 0.138], [10.097, 8.297, 7.503], [3.43, 8.272, 3.892], [6.161, 1.231, 1.539], [0.128, 9.456, 4.852], [8.962, 1.086, 9.86], [10.226, 1.729, 7.197], [5.568, 0.081, 9.182], [9.686, 4.975, 6.999], [4.579, 2.773, 4.381], [7.665, 9.057, 0.998], [4.798, 7.179, 8.541], [0.703, 3.074, 9.85], [3.362, 0.168, 5.49], [8.5, 7.174, 4.127], [3.865, 8.805, 0.57]]}}, "structure_relaxed_by_dft": {"cubic_cell_side_angstrom": 10.403, "positions_angstrom": {"Nb": [[6.114, 4.225, 7.08], [1.379, 6.257, 0.412], [7.106, 9.038, 6.425], [10.17, 3.515, 2.381]], "O": [[8.542, 2.849, 3.315], [3.386, 6.718, 7.556], [6.166, 10.36, 7.57], [7.143, 0.238, 5.28], [2.39, 2.869, 9.074], [7.851, 4.832, 6.944], [0.789, 7.88, 6.047], [6.426, 3.12, 8.557], [0.602, 4.396, 0.826], [2.015, 9.598, 4.45], [4.4, 9.006, 9.128], [2.962, 0.178, 7.262], [10.277, 3.597, 8.34], [9.281, 9.825, 0.257], [9.844, 6.462, 7.901], [7.383, 7.749, 10.225], [9.981, 6.842, 0.487], [8.694, 1.413, 8.079], [7.344, 5.513, 3.905], [9.448, 5.979, 5.268], [5.061, 5.672, 5.881], [7.446, 0.126, 2.404], [8.405, 8.94, 7.749], [6.455, 5.483, 1.268], [0.068, 10.381, 6.47], [6.736, 7.695, 4.837], [1.836, 5.6, 9.282], [8.109, 4.978, 9.811], [6.8, 2.971, 1.023], [9.575, 0.317, 3.968], [7.106, 0.785, 10.188], [0.72, 8.833, 8.862], [4.728, 7.107, 2.99], [3.941, 3.923, 7.304], [5.143, 4.487, 3.178], [0.471, 1.135, 9.311], [6.166, 2.117, 3.269], [4.354, 1.714, 5.997], [4.433, 4.138, 0.366], [2.753, 0.06, 0.183], [9.598, 2.391, 0.668], [4.469, 1.552, 9.106], [4.43, 9.144, 5.101], [2.016, 8.143, 0.543], [8.757, 4.863, 2.026], [5.671, 9.661, 0.798], [4.413, 7.023, 0.225], [0.002, 7.675, 3.608], [3.51, 9.389, 2.361], [3.102, 3.855, 4.788], [8.047, 7.761, 2.268], [6.069, 3.296, 5.474], [2.72, 6.724, 4.689], [5.966, 7.801, 7.331], [8.832, 8.576, 5.329], [0.94, 10.326, 1.866], [0.603, 4.743, 3.64], [0.844, 2.299, 3.496], [5.673, 5.516, 8.712], [3.407, 1.341, 3.831], [9.89, 3.0, 5.877], [1.264, 5.033, 6.187], [2.668, 5.739, 1.822], [2.055, 2.369, 1.156], [1.735, 2.213, 6.481], [4.389, 1.492, 1.449]], "Ti": [[4.435, 5.649, 1.608], [0.826, 6.474, 4.731], [5.722, 6.21, 4.302], [7.931, 1.063, 3.923], [7.053, 4.013, 2.652], [6.46, 4.307, 10.002], [8.26, 6.292, 0.679], [2.476, 0.749, 2.171], [3.175, 5.335, 6.404], [1.247, 3.319, 4.978], [3.301, 1.999, 7.564], [1.026, 9.767, 0.033], [3.567, 2.558, 0.126], [10.137, 8.258, 7.532], [3.425, 8.287, 3.892], [6.171, 1.234, 1.538], [0.12, 9.464, 4.848], [8.962, 1.084, 9.872], [10.228, 1.714, 7.182], [5.577, 0.085, 9.179], [9.685, 4.959, 6.994], [4.586, 2.773, 4.375], [7.646, 9.065, 0.994], [4.805, 7.18, 8.557], [0.705, 3.071, 9.847], [3.333, 0.176, 5.508], [8.498, 7.168, 4.103], [3.861, 8.804, 0.575]]}}, "run_times": ["melt and quench on the learned potential PET-MAD-S 1.6 (with VASP's single points, to correct its pressure), 6 runs (98 to 102 atoms): 5,739 to 6,179 s each on 4 vCPUs (AMD EPYC).", "r²SCAN+rVV10 relaxation in VASP, 6 runs (98 to 102 atoms): 673 to 5,869 s each on 16 vCPUs (AMD EPYC).", "r²SCAN response to a field in VASP, 4 runs (98 to 102 atoms): 999 to 2,272 s each on 16 vCPUs (AMD EPYC, Intel Xeon).", "r²SCAN+rVV10 force constants in VASP, 4 runs (98 to 102 atoms): 997 to 1,742 s each on 16 vCPUs (AMD EPYC, Intel Xeon).", "r²SCAN+rVV10 elastic constants in VASP, 6 runs (98 to 102 atoms): 1,468 to 3,609 s each on 16 vCPUs (AMD EPYC, Intel Xeon).", "HSE06 levels in VASP, 4 runs (98 to 102 atoms): 175 to 415 s each on 16 vCPUs (AMD EPYC, Intel Xeon).", "r²SCAN optical spectrum in VASP, 4 runs (98 to 102 atoms): 902 to 1,324 s each on 16 vCPUs (AMD EPYC)."]}